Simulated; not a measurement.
{"formula": "AcCoGeH", "space_group": "P4/nmm", "property": "magnetic ground state among collinear orders", "method": {"name": "r²SCAN", "program": "dft", "known_error": "On metals of V to Ni other than oxides and halides in our tests, it told rightly whether a magnet has a net moment or is an antiferromagnet in 82 of 96, made strong magnets' net moments 14% too large on average, and gave moments to 13 of 22 that have no magnetic order."}, "notes": ["The moments are spins alone, and a site's is that within a sphere whose radius is about 0.4 of its atom's shortest bond.", "The values with spin–orbit coupling rest on a further run, with no atom moved and the spins started along c. All the others leave it out.", "Plain r²SCAN's moments in the antiferromagnetic metals that we tested were about right where the measured ones are large, but 1 to 2 μB too high where those are about 2 μB or less. Plain r²SCAN also gives moments, small or large, to many metals that have no magnetic order.", "r²SCAN puts the magnetic metals Cr, Fe and Co too low in energy beside many of their compounds, so this crystal's energy above the hull may be too high."], "caution": "Some of these results are doubtful; see the notes after them.", "structure": {"origin_choice": 2, "cell": {"a": 4.19, "c": 8.239}, "sites": [["Ac", "2c", 0.25, 0.25, 0.3157], ["Co", "2a", 0.75, 0.25, 0], ["Ge", "2c", 0.25, 0.25, 0.8628], ["H", "2b", 0.75, 0.25, 0.5]], "relaxed_in": "r²SCAN", "starting_structure": "a calculated one from the Alexandria database"}, "values": {"magnetic_order": "antiferromagnetic", "kind_of_order_is_decided_in_this_method": true, "net_moment_μB_per_formula_unit": 0.0, "site_moments_μB": {"Co": [1.19, -1.19]}, "with_spin_orbit": {"sizes_of_spin_moments_μB": {"Co": 1.19}}, "without_it_on_the_same_k_points": {"sizes_of_spin_moments_μB": {"Co": 1.2}}, "list_of_orders": [{"order": "spins opposed in half of the Co–Co pairs at 2.97 Å, all at 4.20 Å and all at 8.16 Å", "energy_meV_per_magnetic_atom": -27}, {"order": "the ground state's order (spins opposed in half of the Co–Co pairs at 2.97 Å, all at 4.20 Å and half at 8.16 Å)", "energy_meV_per_magnetic_atom": -26}, {"order": "spins opposed in half of the Co–Co pairs at 2.97 Å, all at 4.20 Å and none at 8.16 Å", "energy_meV_per_magnetic_atom": -24}, {"order": "parallel spins (0.8 μB on Co)", "energy_meV_per_magnetic_atom": 0}, {"order": "spins opposed in all of the Co–Co pairs at 2.97 Å, none at 4.20 Å and all at 8.16 Å", "energy_meV_per_magnetic_atom": 39}]}, "ground_state": {"method": "r²SCAN", "program": "dft", "energy_above_hull_meV_per_atom": 34}, "notes_on_the_results": {"notes": ["By their coarse meshes of k-points, the list's energies can be several meV off.", "Spins are opposed in half of the Co–Co pairs at 2.96 Å and in all at 4.19 Å.", "This is the lowest state found from 11 collinear starts. The list's distances and energies, per Co, are from rougher runs with fewer k-points, on the structure relaxed from parallel spins. With the two compared states relaxed and with the full k-points, this state lies 42 meV per Co below parallel spins. The order that is lowest in the list ends 0.1 meV per Co above this one. The list leaves out further states, from +3.5 up.", "In its magnetic order, a distortion strains the crystal by up to 1.0%, which is averaged out in the structure that is given."]}}